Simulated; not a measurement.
{"formula": "Zr5Rh4Cu", "space_group": "P4/mmm", "property": "optical response and colour of a metal", "method": {"name": "r²SCAN", "program": "dft", "known_error": "In our tests on 21 metals, its reflectance near 633 nm missed the measured one by 4 percentage points in the median, but by 19 to 28 in copper, TiN and AuAl₂, and in an earlier test by 38 in VN."}, "notes": ["The spectrum is that of independent particles, without local fields or spin–orbit coupling. The free electrons' damping isn't calculated, but taken as 0.1 eV. The transitions between bands are smeared by 0.1 eV, and their lifetimes, which would smooth peaks and dips, are left out.", "A reflectance is a flat surface's at normal incidence, and the colour is that of its mirror reflection in daylight. They and ε are means over polarisations. The film is free-standing and has that mean ε, and the sunlight is AM1.5G. The sphere is far smaller than the wavelength, and a value for a range is a mean over photon energy. The dip is the lowest clear local minimum from 390 to 750 nm, and its place is only rough.", "The lowest plasmon is taken as the first energy at which ε₁ rises through zero with an ε₂ under 2, or under 5 if that zero is sharp. The strongest peak of energy loss can lie far higher. Over 8 eV ε₁ often grazes zero, so the plasmon can be many eV wide, and another zero could have counted. Its energy hasn't been tested against measurement."], "values": {"unscreened_plasma_energy_of_free_electrons_eV": 5.1, "least_unscreened_plasma_energy_over_polarisations_eV": 3.34, "polarisation_of_plasmon_and_onset": "across c", "lowest_plasmon_eV": 11.92, "interband_onset_eV": null, "reflectance_percent": {"450 nm": 32, "550 nm": 47, "633 nm": 60, "650 nm": 61}, "permittivity_at_633_nm": {"ε1": -6.8, "ε2": 12}, "dip_in_reflectance": {"wavelength_nm": 470, "reflectance_percent": 30}, "interband_ε2": {"0.5 eV": 75, "0.75 eV": 48, "1 eV": 43, "1.25 eV": 29, "1.5 eV": 17, "2 eV": 11, "3 eV": 9.4, "5 eV": 12}, "plasmonic_quality_−ε1/ε2_at_633_nm": 0.59, "colour_CIELAB": {"L*": 74, "a*": 7, "b*": 18, "C*": 20}, "sunlight_absorbed_by_an_opaque_piece_percent": 38, "daylight_through_a_10_nm_film_percent": 43, "width_of_hyperbolic_range_eV": 0.0, "absorption_of_a_small_sphere_in_water_um2_per_um3": {"400 to 700 nm": 20, "700 to 1350 nm": 4.7}, "mean_interband_ε2_from_800_to_2500_nm": 40}, "structure": {"cell": {"a": 3.307, "c": 16.072}, "sites": [["Zr", "1a", 0, 0, 0], ["Zr", "2g", 0, 0, 0.2009], ["Zr", "2g", 0, 0, 0.4008], ["Rh", "2h", 0.5, 0.5, 0.0993], ["Rh", "2h", 0.5, 0.5, 0.2992], ["Cu", "1d", 0.5, 0.5, 0.5]], "relaxed_in": "r²SCAN", "starting_structure": "a calculated one from the Alexandria database"}, "ground_state": {"method": "r²SCAN", "program": "dft", "energy_above_hull_meV_per_atom": 67, "magnetic_order": "none"}, "notes_on_the_results": {"notes": ["The free electrons' plasma energy is 5.10 eV (5.8 across c and 3.3 along c). The plasmon is given for light polarised across c, where the crystal conducts best. That polarisation's ε₁ first rises through zero at 2.37 eV, but with an ε₂ of 7.3 that is too damped to count as a plasmon. The lowest zero that is sharp, or has little loss, is the plasmon at 11.92 eV.", "Up to 8 eV, the mean ε₂ of the transitions between bands has a local peak of 20 at 4.1 eV. For light polarised across c, the ε₂ of the transitions between bands is already over 1 at 0.3 eV, the lowest energy that is looked at, so no onset is given. A clear window, in which it stays under 1 just above the plasmon, is looked for only where the plasmon lies under 5 eV.", "Between 0.5 and 5 eV, a small sphere of it in water absorbs with its most prominent peak at 2.33 eV, where its cross-section for each volume is 28 μm² per μm³ and ε is −0.69 + 7.4i for the polarisation that absorbs most. By 5 eV that cross-section has risen further, to 46. The sphere's plasmon needs ε₁ near −3.5 and a small ε₂.", "From 2.38 eV to 2.51 eV, ε₁ is negative for one polarisation and positive for another, and that is the widest of several such stretches. But to count as hyperbolic it has to be larger in size than ε₂ in both, and no such range is 0.05 eV wide. Within that stretch it comes nearest at 2.45 eV, where ε is 1.0 + 7.1i across c and −1.2 + 8.1i along c."]}, "run_times": {"this_property": ["r²SCAN single point with independent-particle optics (10 atoms, 324 k-points, 162-point k-mesh for the optics, 175 bands, k·p interpolation between the k-points): 1.8 min on 4 vCPUs (Intel Xeon)."]}}